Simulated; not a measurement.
{"formula": "Sr3SeO6", "space_group": "Cc", "property": "relaxed structure and formation energy", "method": {"name": "r²SCAN", "program": "dft", "known_error": "On oxides and halides in our tests, it missed measured formation enthalpies by 0.07 eV per atom and volumes by 1% on average. Its competing phases and elements may have used any of our builds. Put on one zero, their energies agreed within 0.13 meV per atom in nine of ten, but about one magnetic run in fifty ended in another state."}, "notes": ["A learned potential took the relaxation's first steps, and DFT finished it. No distortion of lower symmetry was looked for, except any that an order of spins or orbitals brings, so the crystal may be unstable against one.", "The hull is built from a list of measured and predicted phases of these elements, in the same method. Most of those were relaxed by a learned potential and then loosely by DFT, which in a few left the potential's cell as it was.", "A label such as Sr1 counts that element's sites, in the structure's order.", "The formation energy is relative to fcc Sr (ferromagnetic in r²SCAN, unlike the real metal; the moments lower that metal by about 8 meV per Sr atom), trigonal Se and O₂ molecules.", "The gap in r²SCAN is typically 20 to 30% too narrow, by our tests."], "caution": "Some of these results are doubtful; see the notes after them.", "structure": {"cell": {"a": 9.879, "b": 17.402, "c": 9.89, "beta": 108.12}, "sites": [["Sr", "4a", 0, 0.0698, 0], ["Sr", "4a", 0.0479, 0.2434, 0.5323], ["Sr", "4a", 0.0541, 0.3933, 0.0281], ["Sr", "4a", 0.1051, 0.4314, 0.402], ["Sr", "4a", 0.1818, 0.0816, 0.3633], ["Sr", "4a", 0.1906, 0.2227, 0.9355], ["Sr", "4a", 0.2607, 0.0902, 0.7273], ["Sr", "4a", 0.2868, 0.4046, 0.7807], ["Sr", "4a", 0.2916, 0.2664, 0.2978], ["Se", "4a", 0.4002, 0.2534, 0.6451], ["Se", "4a", 0.4029, 0.416, 0.1432], ["Se", "4a", 0.4043, 0.0831, 0.1515], ["O", "4a", 0.0029, 0.1796, 0.2674], ["O", "4a", 0.0043, 0.2397, 0.0287], ["O", "4a", 0.0105, 0.3252, 0.2409], ["O", "4a", 0.0159, 0.087, 0.5285], ["O", "4a", 0.0265, 0.3445, 0.7601], ["O", "4a", 0.0289, 0.1447, 0.7691], ["O", "4a", 0.053, 0.4752, 0.6445], ["O", "4a", 0.2521, 0.1408, 0.1592], ["O", "4a", 0.2739, 0.0131, 0.0503], ["O", "4a", 0.2802, 0.2443, 0.7457], ["O", "4a", 0.2798, 0.4747, 0.012], ["O", "4a", 0.2824, 0.3312, 0.54], ["O", "4a", 0.2906, 0.1816, 0.5211], ["O", "4a", 0.2917, 0.4155, 0.2577], ["O", "4a", 0.3106, 0.3305, 0.0547], ["O", "4a", 0.4039, 0.0318, 0.3152], ["O", "4a", 0.404, 0.1324, 0.988], ["O", "4a", 0.4952, 0.4996, 0.2321]], "relaxed_in": "r²SCAN", "before_relaxation": {"source": "a guess, made by putting other elements into another crystal's structure, and relaxing or resizing it with learned potentials", "space_group": "Cc", "cell": {"a": 9.88, "b": 17.412, "c": 9.9, "beta": 108.3}, "sites": [["Sr", "4a", 0, 0.0682, 0], ["Sr", "4a", 0.0472, 0.2436, 0.5342], ["Sr", "4a", 0.0533, 0.3935, 0.0289], ["Sr", "4a", 0.1059, 0.4319, 0.4018], ["Sr", "4a", 0.1804, 0.0819, 0.3636], ["Sr", "4a", 0.1899, 0.2225, 0.9375], ["Sr", "4a", 0.26, 0.0897, 0.7293], ["Sr", "4a", 0.2863, 0.403, 0.783], ["Sr", "4a", 0.2904, 0.2664, 0.2994], ["Se", "4a", 0.3984, 0.2522, 0.6458], ["Se", "4a", 0.4024, 0.4156, 0.1452], ["Se", "4a", 0.4041, 0.083, 0.1533], ["O", "4a", 0.003, 0.1814, 0.2697], ["O", "4a", 0.0033, 0.2414, 0.0298], ["O", "4a", 0.0072, 0.3266, 0.2413], ["O", "4a", 0.0166, 0.0872, 0.532], ["O", "4a", 0.0248, 0.3448, 0.7617], ["O", "4a", 0.0273, 0.1451, 0.7719], ["O", "4a", 0.0531, 0.4751, 0.6481], ["O", "4a", 0.2513, 0.1406, 0.1599], ["O", "4a", 0.2744, 0.0131, 0.0517], ["O", "4a", 0.278, 0.2439, 0.7467], ["O", "4a", 0.2805, 0.4748, 0.0132], ["O", "4a", 0.2826, 0.3301, 0.5419], ["O", "4a", 0.2876, 0.1814, 0.522], ["O", "4a", 0.2903, 0.4151, 0.2582], ["O", "4a", 0.3095, 0.3307, 0.0554], ["O", "4a", 0.4027, 0.0321, 0.3168], ["O", "4a", 0.4043, 0.1319, 0.9903], ["O", "4a", 0.4943, 0.4993, 0.2355]]}}, "values": {"formation_energy_eV_per_atom": -2.318, "energy_above_hull_meV_per_atom": 0, "cohesive_energy_eV_per_atom": 4.81, "band_gap_eV": 3.24, "gap_is_direct": true, "least_direct_gap_eV": 3.24, "density_g_per_cm3": 5.4, "volume_Å3_per_atom": 13.47, "magnetic_order": "none", "dimensions_of_bonding": 3, "is_polar": true, "nearest_neighbours_Å": {"Se–O": 1.76, "Sr–O": 2.32}, "neighbours": {"Sr1": "11 O at 2.61 to 3.25 Å", "Sr2, Sr8 and Sr9": "10 O at 2.54 to 3.16 Å [more O from 3.23 Å]", "Sr3 and Sr7": "9 O at 2.53 to 3.07 Å [more O from 3.43 Å]", "Sr4": "8 O at 2.38 to 2.93 Å", "Sr5": "7 O at 2.36 to 2.65 Å [distorted SrO₇ pentagonal bipyramid]", "Sr6": "7 O (6 at 2.32 to 2.55 and 1 at 2.89 Å) [distorted SrO₇ pentagonal bipyramid]", "Se1, Se2 and Se3": "6 O at 1.76 to 1.88 Å [SeO₆ octahedron, angles 87 to 94°]", "O1": "1 Se at 1.76 Å and 5 Sr (3 at 2.43 to 2.75 and 2 at 3.16 to 3.25 Å)", "O2, O7, O8, O10 and O11": "1 Se at 1.77 to 1.83 Å and 4 Sr at 2.32 to 2.97 Å", "O3, O5 and O12": "1 Se at 1.82 to 1.88 Å and 5 Sr at 2.43 to 3.13 Å", "O4 and O18": "1 Se at 1.80 to 1.82 Å and 5 Sr at 2.37 to 3.07 Å", "O6, O13 and O15": "1 Se at 1.80 to 1.85 Å and 5 Sr (1 at 2.33 to 2.36 and 4 at 2.63 to 2.96 Å)", "O9": "1 Se at 1.83 Å and 3 Sr (1 at 2.43, 1 at 2.54 and 1 at 2.78 Å)", "O14": "1 Se at 1.81 Å and 5 Sr (4 at 2.62 to 2.74 and 1 at 3.14 Å)", "O16 and O17": "1 Se at 1.83 to 1.85 Å and 4 Sr at 2.53 to 2.64 Å"}, "shortest_distances_of_other_pairs_Å": {"Sr–Se": 3.27, "Sr–Sr": 3.31}, "lowest_mixture_of_other_formulas": [{"formula": "SrSeO4", "space_group": "P2_1/c", "share_of_atoms": 0.6, "formation_energy_eV_per_atom": -1.856, "structure_is_from": "the Materials Project"}, {"formula": "SrO", "space_group": "Fm-3m", "share_of_atoms": 0.4, "formation_energy_eV_per_atom": -2.976, "structure_is_from": "the Materials Project"}], "energy_above_that_mixture_meV_per_atom": -14}, "notes_on_the_results": {"notes": ["Through its 7 to 11 O, each Sr shares faces with 5 to 8 Sr and 0 to 3 Se, edges with 1 to 4 Sr and 1 to 2 Se, and corners with 2 to 9 Sr and 0 to 5 Se. Through its 6 O, Se1 shares faces with 6 Sr, edges with 2 Sr, and corners with 6 Sr. Through its 6 O, Se2 shares faces with 7 Sr, an edge with 1 Sr, and corners with 6 Sr. Through its 6 O, Se3 shares edges with 10 Sr, and corners with 4 Sr.", "Learned potentials relaxed some other structures of this formula and put them higher, and DFT didn't calculate them, so one may still be lower. The nearest is in space group P2_1/c, and is estimated to lie about 25 meV per atom higher.", "The relaxed crystal is itself among the listed phases, one built by analogy with a form of Sr₃WO₆.", "No moments survive from a start with parallel spins.", "The band gap is direct, at Γ."]}, "run_times": {"relaxation_and_ground_state": ["The learned potential PET-MAD, first guess at the structure, which DFT may not use (60 atoms): 17 s on 4 vCPUs (Intel Xeon).", "r²SCAN single point, 2 runs (60 atoms): 33 s (18 k-points, spin-polarised) and 42 s (60 k-points) on 16 vCPUs (AMD EPYC).", "r²SCAN relaxation (60 atoms, 18 k-points, 5 steps): 31 s on 16 vCPUs (AMD EPYC).", "r²SCAN single point with band energies, 2 runs (60 atoms, 18 k-points): 19 s (bands at 5 k-points) and 57 s (bands at 44 k-points) on 16 vCPUs (AMD EPYC).", "Together these used 50 vCPU-minutes."]}}